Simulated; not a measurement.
{"formula": "Sc4IrBi", "space_group": "P2_1/m", "property": "Mössbauer parameters", "of": {"nucleus": "193Ir"}, "method": {"name": "r²SCAN", "program": "dft", "known_error": "These runs use the DFT code's usual PAW data, as the ground state did."}, "notes": ["The hyperfine field rests on the calculated magnetic order, leaves out its orbital and dipolar parts, which can be as large, and isn't given as a value. It has hardly been tested at this nucleus, and may be several times off.", "Spin–orbit coupling is left out, which can move the gradients at and beside Ir and Bi. In our tests it moved some heavy elements' by next to nothing, and Bi's in Bi₂Se₃ by over half.", "The gradients are those of the magnetic state, whose order, uneven filling of the orbitals or slight distortion can give a site a gradient or an asymmetry that the structure's symmetry forbids."], "caution": "The crystal's structure or ground state is in some doubt; see the notes after the results.", "values": {"sites": {"Ir": {"isomer_shift_mm_per_s": 2.4, "quadrupole_splitting_mm_per_s": -1.6, "Vzz_1e21_V_per_m2": -10.4, "asymmetry": 0.01, "Vzz_axis": "at 64° to its shortest bond (to Sc)", "contact_hyperfine_field_T": null}}}, "structure": {"cell": {"a": 5.449, "b": 6.091, "c": 8.132, "beta": 99.04}, "sites": [["Sc", "2e", 0.139, 0.25, 0.0504], ["Sc", "2e", 0.803, 0.25, 0.6695], ["Sc", "4f", 0.3292, 0.5067, 0.7551], ["Ir", "2e", 0.6413, 0.25, 0.9638], ["Bi", "2e", 0.2296, 0.25, 0.4251]], "relaxed_in": "r²SCAN", "starting_structure": "a calculated one from the Alexandria database"}, "ground_state": {"method": "r²SCAN", "program": "dft", "energy_above_hull_meV_per_atom": 83, "magnetic_order": "ferromagnetic", "kind_of_order_is_decided_in_this_method": false}, "notes_on_the_results": {"notes": ["The parameters are for atoms at rest. Velocities are for the γ ray of 73 keV. The splitting has the sign of eQVzz, for the ground level's tabulated quadrupole moment Q of +751 mb (Stone, IAEA, INDC(NDS)-0833, 2021).", "At Ir the calculation gives a contact hyperfine field of +5.0 T, counted as positive along the crystal's net spin moment.", "By Löwdin's projections in the DFT code, Ir's d orbitals hold 8.11 electrons, and dxy + dx²−y² − (dxz + dyz)/2 − dz² is +0.01, with z along the axis of Vzz. These counts move charge from anions to cations, so they compare only between sites with like neighbours, and to about 0.03 electron. A positive imbalance makes Vzz more positive, but uneven p orbitals, which aren't counted, often outweigh it.", "The isomer shift is against Ir metal, from the density at the nucleus by a straight line that is fitted to the measured shifts of 7 sites. So few sites make the known error itself unsure, and five of them are complex ions, which we calculated in salts of our own choice.", "The remaining notes are on the crystal's structure and ground state.", "The magnetic order is undecided, since the lowest states are too close to rank with confidence. DFT often gives a metal weak moments that the real one lacks, so this one's may not be real."]}, "run_times": {"this_property": ["r²SCAN single point with electric field gradients (12 atoms, 756 k-points, spin-polarised): 2.8 min on 16 vCPUs (Intel Xeon).", "r²SCAN single point with electric field gradients on a coarser k-mesh as a check (12 atoms, 324 k-points, spin-polarised): 2.4 min on 16 vCPUs (Intel Xeon).", "r²SCAN single point (12 atoms, 336 k-points, spin-polarised): 69 s on 16 vCPUs (AMD EPYC).", "Together these used 1.7 vCPU-hours."]}}